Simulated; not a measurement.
{"film": "amorphous Ga₂O₃", "defect": "one added H", "method": "Plane-wave PAW DFT in VASP 6.6.1, with the potentials In_d, Ga_d_GW, Zn, O and H, at 450 eV, in a periodic amorphous cell of about 72 metal atoms, made self-consistent at the one k-point (¼, ¼, ¼). Each run begins with a rough one in PBEsol, which in a charged cell gives a BRMIX warning, as it starts from neutral atoms. Every run is a single point at a structure that r²SCAN relaxed in our DFT code, in a cell that a learned potential had quenched. A defect's structure is a minimum from a search about one site. It needn't be the lowest there, nor its charge the stable one. The cell has one defect for about 100 O, and a uniform background cancels any charge. Its O are matched to the perfect film's by the least movement, which also names any vacant site, and a distance from the defect is from the nearest of that site and its H. The O K edge is the absorption of X-rays by one O's 1s electron, in the dipole approximation, as the mean of three polarisations. The cell is made self-consistent, without spin, with a whole 1s electron or half of one taken from that O and from the cell, in the meta-GGA r²SCAN or LAK. With that density held, the empty levels are found at four special k-points. A line's energy is its level, plus the cost in total energy of the whole hole in the same functional, plus one constant for each method, which puts crystalline ZnO's highest peak at 537.6 eV, the median of seven published spectra, which span 1.1 eV. Lines are Gaussians, 1 eV wide at half height, and there are no vibrations or excitations of a second electron. Everything is for 528 to 548 eV. The edge is where the cross-section first reaches 0.25 Mb, the mean energy is weighted by it, and a peak is a maximum that stands out by 3% of the highest. An initial-state shift is the depth of r²SCAN's 1s level with no hole, less the mean in the perfect cell. For that, the levels of the half of the atoms that lie furthest from the defect are aligned with the perfect cell's. The O is the hydroxyl's, or at a vacancy the one within 4 Å whose level the vacancy changes most, up or down. It's compared with the O at the same site of the perfect film. A film's spectrum would be the mean over all its O. The initial-state shifts aren't corrected for the charged defect's periodic images or background. In, Ga and Zn count as bonded to O within 2.65, 2.35 and 2.5 Å, and to H within 2.45, 2.2 and 2.25, and H to O within 1.3.", "film's_making": "The film is modelled by 8 cubic, periodic and stoichiometric cells of 180 atoms, with no surface and no hydrogen of their own. A learned potential cooled each from a melt, at 10 K/ps from 1,900 to 700 K, at no pressure. r²SCAN relaxed the cells to zero pressure, though a cube keeps a shear stress of about 1 GPa, and aged them: it put a vacancy (neutral, and +2) or a proton at each O, or a hydride beside each metal atom, relaxed, undid that and relaxed again, and kept any form that was over 0.04 eV lower with no O–O or metal–metal bond. A wider search can still find lower ones. A sputtered or ALD film isn't made so, and its structure may differ.", "known_errors": "At three sites in r²SCAN with a whole hole, a 3×3×3 mesh in place of the four k-points changed the cross-section by 1% on average, and moved the edge and peaks by at most 0.1 eV, though a faint peak can come or go. No larger cell was tried, and no second code has repeated a spectrum.", "lab_check": "Six measured peaks of crystalline β-Ga₂O₃, In₂O₃ and Mg(OH)₂ were compared with our nearest ones. On the scale that we had fixed beforehand, from the highest peaks of ZnO and MgO, r²SCAN's with a whole hole were 1.0 eV off on average, or 30% of the peaks' spacing, which misses our bar of 15%. That matched different peaks of MgO, so after seeing the spectra we set the scale here on ZnO alone. On it the miss is 0.5 eV (15%) with a whole hole in either functional, which is no fresh test. Half a hole does as well on the oxides, but gives no separate first peak in the hydroxide. The heights weren't checked, and we found no measured spectrum of a film like these or of a defect.", "series": "O K edges: added H atoms in amorphous Ga₂O₃", "cell": {"name": "cell 6, site 112", "atoms_with_no_defect": "Ga72 O108", "side_Å": 12.91, "film's_density_g/cm³": 5.26}, "charge": "+1", "hydrogen_is": "a hydroxyl", "atoms_within_4_Å_of_the_defect_or_described_below,_by_their_numbers_in_this_cell,_xyz_in_Å": "H 180: 0.00 0.00 0.00; O 113: 0.85 0.36 -0.28; O 85: -1.30 0.24 -1.58; Ga 44: 0.58 0.63 -2.22; Ga 8: 1.95 0.77 1.17; O 150: -1.77 0.67 1.94; Ga 2: -2.16 1.64 -0.73; O 93: -1.04 2.61 0.39; O 112: -1.28 -2.47 0.81; O 79: 2.19 -1.01 1.78; Ga 4: -1.79 -1.25 2.06; O 128: 1.03 1.47 2.53; O 105: 1.35 -2.80 -0.38; O 81: 1.18 -1.06 -2.75; Ga 40: -0.72 2.22 2.37; Ga 6: 0.47 -2.62 -2.02; Ga 47: 2.82 -1.95 0.30; Ga 24: -2.14 -0.99 -2.63; O 129: -1.39 -2.55 -2.03; O 171: 2.49 1.07 -2.36; O 178: -0.51 -1.22 3.39; O 167: 3.09 1.95 0.44; O 97: -0.05 1.97 -3.29; Ga 16: 0.19 -3.76 0.78; Ga 20: 1.19 -1.93 3.11", "O": "atom 113", "is": "a hydroxyl's O", "neighbours_(and_how_many_O_each_metal_has)": "Ga at 1.87 Å (4 O), Ga at 1.98 Å (5 O); H at 0.967 Å", "from_the_defect_Å": 0.97, "in_the_perfect_film": "Ga at 1.81 Å (4 O), Ga at 1.89 Å (5 O), Ga at 2.19 Å (5 O)", "moved_from_there_Å": 0.58, "initial-state_shift_in_r²SCAN_eV": 1.04, "of_which_the_change_from_the_perfect_film_eV": 1.58, "absorption_in_the_perfect_film": {"cross-section_in_Mb_at_every_0.5_eV_from_528_eV": {"r²SCAN, whole hole": "0.00 0.00 0.00 0.00 0.00 0.01 0.03 0.11 0.29 0.66 0.93 0.96 0.95 0.83 0.66 0.51 0.46 0.50 0.55 0.64 0.70 0.71 0.71 0.67 0.64 0.70 0.78 0.79 0.72 0.59 0.54 0.53 0.45 0.36 0.33 0.32 0.32 0.34 0.36 0.37 0.36", "r²SCAN, half a hole": "0.00 0.00 0.00 0.00 0.00 0.01 0.05 0.12 0.28 0.52 0.72 0.87 0.97 0.94 0.81 0.65 0.59 0.60 0.64 0.69 0.74 0.82 0.80 0.70 0.67 0.77 0.88 0.96 0.90 0.80 0.79 0.75 0.59 0.48 0.43 0.41 0.41 0.42 0.42 0.41 0.40", "LAK, whole hole": "0.00 0.00 0.00 0.00 0.00 0.01 0.05 0.13 0.35 0.69 0.88 0.90 0.91 0.80 0.63 0.49 0.46 0.51 0.56 0.60 0.63 0.67 0.69 0.64 0.61 0.67 0.74 0.75 0.70 0.59 0.54 0.51 0.44 0.37 0.34 0.33 0.32 0.34 0.35 0.36 0.35"}, "peaks_in_eV_(and_Mb)": {"r²SCAN, whole hole": "533.8 (0.96), 538.9 (0.71), 541.3 (0.80)", "r²SCAN, half a hole": "534.1 (0.98), 538.6 (0.83), 541.6 (0.96)", "LAK, whole hole": "533.9 (0.91), 538.9 (0.69), 541.3 (0.76)"}, "edge_eV": {"r²SCAN, whole hole": 531.92, "r²SCAN, half a hole": 531.91, "LAK, whole hole": 531.82}, "mean_energy_eV": {"r²SCAN, whole hole": 538.91, "r²SCAN, half a hole": 539.31, "LAK, whole hole": 538.9}}, "absorption_with_the_defect": {"cross-section_in_Mb_at_every_0.5_eV_from_528_eV": {"r²SCAN, whole hole": "0.00 0.00 0.00 0.00 0.00 0.00 0.00 0.00 0.00 0.00 0.01 0.06 0.15 0.44 1.03 1.53 1.41 1.04 0.83 0.89 0.93 0.94 0.96 0.80 0.71 0.72 0.76 0.68 0.57 0.55 0.56 0.56 0.51 0.43 0.40 0.41 0.44 0.46 0.48 0.48 0.45", "r²SCAN, half a hole": "0.00 0.00 0.00 0.00 0.00 0.00 0.00 0.00 0.00 0.00 0.01 0.04 0.11 0.24 0.43 0.61 0.83 1.02 1.13 1.07 0.90 0.95 1.07 1.02 0.98 1.06 1.03 0.82 0.71 0.72 0.78 0.78 0.66 0.54 0.51 0.53 0.54 0.55 0.57 0.54 0.52", "LAK, whole hole": "0.00 0.00 0.00 0.00 0.00 0.00 0.00 0.00 0.00 0.00 0.02 0.09 0.19 0.52 1.16 1.54 1.25 0.90 0.78 0.88 0.92 0.89 0.91 0.77 0.68 0.69 0.73 0.67 0.56 0.54 0.55 0.54 0.50 0.44 0.41 0.41 0.43 0.45 0.46 0.46 0.44"}, "peaks_in_eV_(and_Mb)": {"r²SCAN, whole hole": "535.6 (1.55), 538.8 (0.97), 540.9 (0.76)", "r²SCAN, half a hole": "537.1 (1.14), 539.1 (1.07), 540.7 (1.08), 543.2 (0.80), 547.0 (0.57)", "LAK, whole hole": "535.5 (1.54), 537.8 (0.93), 541.0 (0.73)"}, "edge_eV": {"r²SCAN, whole hole": 534.24, "r²SCAN, half a hole": 534.52, "LAK, whole hole": 534.14}, "mean_energy_eV": {"r²SCAN, whole hole": 539.83, "r²SCAN, half a hole": 540.66, "LAK, whole hole": 539.79}}, "change_from_the_perfect_film_eV": {"edge": {"r²SCAN, whole hole": 2.32, "r²SCAN, half a hole": 2.6, "LAK, whole hole": 2.32}, "mean energy": {"r²SCAN, whole hole": 0.92, "r²SCAN, half a hole": 1.35, "LAK, whole hole": 0.89}}, "run_times": ["r²SCAN ground state, with core levels and field gradients, in VASP, 2 runs (180 to 181 atoms): 604 to 647 s each on 16 vCPUs (AMD EPYC, Intel Xeon).", "r²SCAN single point with a core hole, and its absorption at that density, in VASP, 2 runs (180 to 181 atoms): 1,663 to 2,261 s each on 16 vCPUs (AMD EPYC).", "r²SCAN single point with half a core hole, and its absorption at that density, in VASP, 2 runs (180 to 181 atoms): 1,722 to 1,810 s each on 16 vCPUs (Intel Xeon).", "LAK single point with a core hole, and its absorption at that density, in VASP, 2 runs (180 to 181 atoms): 1,894 to 2,035 s each on 16 vCPUs (Intel Xeon).", "LAK ground state, with core levels and field gradients, in VASP, 2 runs (180 to 181 atoms): 567 to 952 s each on 16 vCPUs (AMD EPYC, Intel Xeon)."]}